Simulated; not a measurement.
{"formula": "SrCu2GeSi", "space_group": "I4mm", "property": "relaxed structure and formation energy", "method": {"name": "r²SCAN", "program": "dft", "known_error": "On alloys and other crystals with few anions or none in our tests, it missed measured formation enthalpies by 0.05 eV per atom and volumes by 1.5% on average. Its competing phases and elements may have used one too. Put on one zero, their energies agreed within 0.13 meV per atom in nine of ten, but about one magnetic run in fifty ended in another state."}, "notes": ["A learned potential took the relaxation's first steps, and DFT finished it. No distortion of lower symmetry was looked for, except any that an order of spins or orbitals brings, so the crystal may be unstable against one.", "The hull is built from a list of measured and predicted phases of these elements, in the same method. Most of those were relaxed by a learned potential and then loosely by DFT, which in a few left the potential's cell as it was.", "In our tests the cohesive energies of 22 transition metals missed by 0.4 eV per atom on average, and a compound carries its elements' errors in proportion.", "The states at the Fermi level are averaged over about 0.1 eV.", "The formation energy is relative to fcc Sr (ferromagnetic in r²SCAN, unlike the real metal; the moments lower that metal by about 8 meV per Sr atom), fcc Cu, diamond Ge and diamond Si.", "Our list of phases has no other structure of this formula, so none was compared."], "values": {"formation_energy_eV_per_atom": -0.389, "energy_above_hull_meV_per_atom": 29, "cohesive_energy_eV_per_atom": 4.02, "band_gap_eV": 0.0, "states_at_fermi_level_per_eV_per_atom": 0.31, "unenhanced_sommerfeld_coefficient_mJ_per_K2_per_mol_of_atoms": 0.72, "density_g_per_cm3": 5.88, "volume_Å3_per_atom": 17.81, "magnetic_order": "none", "dimensions_of_bonding": 3, "is_polar": true, "nearest_neighbours_Å": {"Cu–Si": 2.41, "Cu–Ge": 2.48, "Sr–Ge": 3.22}, "neighbours": {"Sr": "4 Ge at 3.22 Å, 4 Si at 3.25 Å and 8 Cu (4 at 3.25 and 4 at 3.30 Å) [1 more Si at 3.72 Å]", "Cu": "2 Si at 2.41 Å, 2 Ge at 2.48 Å, 4 Cu at 2.98 Å and 4 Sr (2 at 3.25 and 2 at 3.30 Å)", "Ge": "4 Cu at 2.48 Å, 1 Si at 2.53 Å and 4 Sr at 3.22 Å [1 more Sr at 3.80 Å]", "Si": "4 Cu at 2.41 Å, 1 Ge at 2.53 Å and 4 Sr at 3.25 Å [1 more Sr at 3.72 Å]"}, "lowest_mixture_of_other_formulas": [{"formula": "SrCu9Si4", "space_group": "I4/mcm", "share_of_atoms": 0.494, "formation_energy_eV_per_atom": -0.243, "structure_is_from": "the Materials Project"}, {"formula": "Sr2CuGe3", "space_group": "Fmmm", "share_of_atoms": 0.4, "formation_energy_eV_per_atom": -0.617, "structure_is_from": "Alexandria"}, {"formula": "Sr2CuSi3", "space_group": "Fmmm", "share_of_atoms": 0.094, "formation_energy_eV_per_atom": -0.549, "structure_is_from": "OQMD"}, {"formula": "Si", "share_of_atoms": 0.012}], "energy_above_that_mixture_meV_per_atom": 29}, "structure": {"cell": {"a": 4.21, "c": 10.047}, "sites": [["Sr", "2a", 0, 0, 0], ["Cu", "4b", 0, 0.5, 0.2464], ["Ge", "2a", 0, 0, 0.3778], ["Si", "2a", 0, 0, 0.6295]], "relaxed_in": "r²SCAN", "before_relaxation": {"source": "a calculated one from the Open Quantum Materials Database", "space_group": "I4mm", "cell": {"a": 4.247, "c": 10.099}, "sites": [["Sr", "2a", 0, 0, 0], ["Cu", "4b", 0, 0.5, 0.2456], ["Ge", "2a", 0, 0, 0.3777], ["Si", "2a", 0, 0, 0.628]]}}, "notes_on_the_results": {"notes": ["No lower state came from starting with parallel spins."]}, "run_times": {"relaxation_and_ground_state": ["The learned potential PET-MAD, first guess at the structure, which DFT may not use (5 atoms): 15 s on 4 vCPUs (AMD EPYC).", "r²SCAN single point, 5 runs (5 atoms): from 8 s (128 k-points, spin-polarised) to 13 s (972 k-points) on 4 vCPUs (AMD EPYC), summing to 50 s.", "r²SCAN relaxation, 2 runs (5 atoms): 14 s (512 k-points, 5 steps) and 21 s (972 k-points, 4 steps) on 4 vCPUs (AMD EPYC).", "r²SCAN single point with band energies (5 atoms, 512 k-points, bands at 210 k-points): 22 s on 4 vCPUs (AMD EPYC).", "Together these used 8.1 vCPU-minutes."]}}